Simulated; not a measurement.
{"material": "amorphous Ga₀.₇Nb₀.₃O₁.₈ on monolayer MoS₂", "family": "amorphous insulators on monolayer channels", "design": {"channel": "MoS2", "host": "Ga", "guest": "Nb", "share": 0.3, "nitrogen": 0}, "what": "one cell of amorphous Ga₀.₇Nb₀.₃O₁.₈", "formula": "Ga28Nb12O72", "method": "Quenched from the melt with the learned potential PET-MAD, which also gave the vibrations, and relaxed with its cell in r²SCAN (our DFT code). The gap with vibrations is from one snapshot, so its difference from the gap at rest is noisy. A gap is at Γ. It passes over one filled level for every 20 anions, and up to as many empty ones that are spread over fewer than ten atoms. The optical permittivity is from r²SCAN in VASP.", "check_against_measurements": {"summary": "This method failed its check, against 20 barriers for holes by photoemission on MoS₂ and WS₂ of one or more layers. A change of insulator was 1.31 eV off (root mean square), where 0.5 was allowed and predicting no change gives 1.28. The values were 1.0 eV off, and the worst, one each of TiO₂ and ZnO, 2.5 eV. Three changes of channel on silica were 0.95 eV off, against 0.57. Six conduction edges by internal photoemission were from 0.4 eV too low to 1.4 eV too high. These figures are from before hydrogen was tethered to the anions in the melt. The channel's gap, which the barrier for electrons subtracts, is unchecked, as are the density, the permittivity and the bonds.", "properties": {}}, "caveats": ["By our own rule, a cell is partly crystallised if its cations' strongest Bragg peak is over half a perfect crystal's. Glassy ones have 0.15 to 0.4 of it, and some lie between.", "The hybrid's gaps of these glasses can miss those of real films by about 2 eV either way. Silica's is 9.9 eV against a measured 8.9 (Afanas'ev and Stesmans, 2000)."], "quench_ps": 14.4, "partly_crystallised": false, "density_g_cm3": 4.29, "optical_permittivity_zz": 3.465, "gap_ev": {"r2scan": 3.671, "hse06": 4.796, "dielectric_dependent_pbe0": 5.932, "dielectric_dependent_pbe0_with_vibrations": 5.648}, "cations": {"Ga": {"anions_around": 4.357, "median_bond_angstrom": 1.878}, "Nb": {"anions_around": 5.417, "median_bond_angstrom": 1.941}}, "largest_force_left_ev_angstrom": 0.044, "structure_from_learned_potential": {"lattice_angstrom": [[11.78, 0.0, 0.0], [0.0, 11.78, 0.0], [0.0, 0.0, 11.78]], "sites_fractional": [["O", 0.0175, 0.308, 0.4367], ["O", 0.8456, 0.1152, 0.991], ["O", 0.5228, 0.8422, 0.397], ["Ga", 0.5373, 0.7593, 0.2728], ["Ga", 0.2522, 0.164, 0.8339], ["O", 0.1556, 0.0381, 0.8563], ["O", 0.7439, 0.8824, 0.9941], ["Ga", 0.7509, 0.886, 0.1516], ["Ga", 0.4015, 0.5774, 0.6758], ["O", 0.0415, 0.882, 0.3579], ["Ga", 0.1638, 0.885, 0.465], ["O", 0.4253, 0.6542, 0.5386], ["O", 0.5246, 0.572, 0.7647], ["Ga", 0.3817, 0.3818, 0.2689], ["Ga", 0.093, 0.1679, 0.4293], ["Ga", 0.2312, 0.2307, 0.097], ["Nb", 0.3777, 0.0488, 0.2133], ["O", 0.8266, 0.2014, 0.3415], ["Ga", 0.9002, 0.8251, 0.3759], ["O", 0.8551, 0.3522, 0.6157], ["O", 0.6036, 0.8242, 0.147], ["O", 0.0911, 0.2119, 0.0025], ["Nb", 0.8654, 0.3069, 0.4478], ["Ga", 0.4412, 0.5997, 0.0912], ["O", 0.0734, 0.7236, 0.7913], ["O", 0.9632, 0.1527, 0.8082], ["O", 0.7067, 0.9893, 0.7816], ["Ga", 0.8844, 0.2191, 0.6962], ["O", 0.8463, 0.5592, 0.1724], ["O", 0.2007, 0.5823, 0.5363], ["O", 0.3792, 0.8932, 0.1949], ["O", 0.149, 0.3733, 0.1362], ["O", 0.0328, 0.119, 0.2925], ["O", 0.883, 0.1441, 0.561], ["O", 0.2055, 0.2712, 0.7397], ["Nb", 0.7286, 0.1131, 0.8765], ["Ga", 0.8588, 0.7999, 0.9158], ["O", 0.9609, 0.7228, 0.0228], ["O", 0.4125, 0.6736, 0.2301], ["O", 0.4519, 0.0846, 0.3548], ["O", 0.7484, 0.2301, 0.7731], ["Ga", 0.2786, 0.774, 0.2279], ["O", 0.3238, 0.2032, 0.9695], ["O", 0.6662, 0.7645, 0.5949], ["O", 0.6173, 0.3761, 0.5992], ["O", 0.5758, 0.5548, 0.0229], ["Nb", 0.0097, 0.0715, 0.9371], ["Ga", 0.2203, 0.5054, 0.175], ["O", 0.0878, 0.0379, 0.5149], ["O", 0.8024, 0.4438, 0.386], ["Nb", 0.6351, 0.5843, 0.8813], ["O", 0.4293, 0.7239, 0.9955], ["O", 0.2693, 0.5666, 0.7561], ["O", 0.9975, 0.0289, 0.1112], ["O", 0.8996, 0.2806, 0.1393], ["Ga", 0.8938, 0.5784, 0.0239], ["Ga", 0.1055, 0.7597, 0.0555], ["O", 0.2389, 0.2189, 0.4544], ["Ga", 0.2209, 0.4173, 0.7183], ["O", 0.8616, 0.8789, 0.5189], ["O", 0.4799, 0.0876, 0.108], ["Nb", 0.4795, 0.3399, 0.5399], ["O", 0.1987, 0.6503, 0.1315], ["O", 0.2269, 0.0743, 0.1487], ["O", 0.252, 0.7615, 0.3828], ["O", 0.5941, 0.1543, 0.933], ["O", 0.7723, 0.031, 0.2026], ["O", 0.7853, 0.6469, 0.9323], ["O", 0.6106, 0.758, 0.8556], ["O", 0.1608, 0.8141, 0.6097], ["Ga", 0.1112, 0.9889, 0.233], ["Ga", 0.3392, 0.8296, 0.9265], ["Ga", 0.6534, 0.8502, 0.7349], ["Nb", 0.8928, 0.1323, 0.1909], ["O", 0.8198, 0.7881, 0.2492], ["O", 0.4621, 0.9342, 0.9389], ["Ga", 0.9464, 0.9997, 0.5688], ["Nb", 0.3378, 0.0967, 0.4659], ["O", 0.9779, 0.4647, 0.9727], ["Ga", 0.7364, 0.426, 0.6877], ["O", 0.2421, 0.9981, 0.3618], ["Ga", 0.3019, 0.6209, 0.4287], ["O", 0.8441, 0.6786, 0.429], ["O", 0.3022, 0.8579, 0.775], ["O", 0.4496, 0.1887, 0.5586], ["Ga", 0.5714, 0.8306, 0.9923], ["Nb", 0.8253, 0.7137, 0.6112], ["O", 0.9751, 0.9171, 0.9089], ["Ga", 0.5211, 0.7858, 0.5355], ["O", 0.7738, 0.5726, 0.645], ["O", 0.2787, 0.4973, 0.3267], ["O", 0.3341, 0.2449, 0.2202], ["O", 0.371, 0.4644, 0.1266], ["O", 0.3176, 0.9913, 0.5792], ["O", 0.7072, 0.4517, 0.8361], ["O", 0.6323, 0.6274, 0.297], ["Nb", 0.1244, 0.8721, 0.7693], ["O", 0.9782, 0.6691, 0.5894], ["O", 0.8238, 0.7877, 0.7547], ["O", 0.3694, 0.4243, 0.6202], ["Ga", 0.3945, 0.9662, 0.7129], ["Ga", 0.0147, 0.344, 0.0533], ["Ga", 0.4491, 0.0986, 0.9515], ["O", 0.3927, 0.096, 0.7958], ["O", 0.0758, 0.4789, 0.6995], ["O", 0.5147, 0.8871, 0.6603], ["Nb", 0.1127, 0.6259, 0.6589], ["O", 0.4819, 0.3764, 0.3869], ["O", 0.187, 0.8266, 0.9441], ["O", 0.0055, 0.945, 0.7011], ["O", 0.1517, 0.8516, 0.1719], ["Nb", 0.7809, 0.5911, 0.3098]]}, "structure_after_r2scan": {"lattice_angstrom": [[12.061, -0.176, -0.209], [-0.176, 11.576, -0.239], [-0.209, -0.239, 11.707]], "sites_fractional": [["O", 0.0242, 0.3164, 0.4256], ["O", 0.8456, 0.1309, 0.0021], ["O", 0.5291, 0.8455, 0.4065], ["Ga", 0.5387, 0.7645, 0.2769], ["Ga", 0.2603, 0.1659, 0.8324], ["O", 0.1573, 0.0459, 0.8671], ["O", 0.7468, 0.8686, 0.006], ["Ga", 0.7516, 0.8767, 0.1622], ["Ga", 0.3942, 0.5763, 0.6768], ["O", 0.0377, 0.7588, 0.3928], ["Ga", 0.1503, 0.8332, 0.4746], ["O", 0.4175, 0.6579, 0.5443], ["O", 0.5154, 0.564, 0.7648], ["Ga", 0.3895, 0.3987, 0.2631], ["Ga", 0.0712, 0.1579, 0.4496], ["Ga", 0.232, 0.2503, 0.0805], ["Nb", 0.3757, 0.0783, 0.2031], ["O", 0.8297, 0.2032, 0.3444], ["Ga", 0.8986, 0.799, 0.4002], ["O", 0.8486, 0.3402, 0.5903], ["O", 0.6007, 0.835, 0.1548], ["O", 0.0887, 0.2247, 0.9897], ["Nb", 0.8763, 0.3321, 0.4259], ["Ga", 0.4431, 0.616, 0.0863], ["O", 0.0867, 0.7042, 0.8022], ["O", 0.9351, 0.1377, 0.8063], ["O", 0.7128, 0.997, 0.7975], ["Ga", 0.9003, 0.2192, 0.6789], ["O", 0.8184, 0.562, 0.1534], ["O", 0.1838, 0.5869, 0.5202], ["O", 0.3528, 0.9124, 0.1451], ["O", 0.1545, 0.3896, 0.1254], ["O", 0.024, 0.1031, 0.3025], ["O", 0.9605, 0.1345, 0.5632], ["O", 0.2004, 0.2602, 0.7345], ["Nb", 0.7444, 0.1352, 0.8732], ["Ga", 0.855, 0.7959, 0.919], ["O", 0.9586, 0.7187, 0.0241], ["O", 0.4065, 0.6979, 0.2231], ["O", 0.4406, 0.0943, 0.3498], ["O", 0.7643, 0.2431, 0.7515], ["Ga", 0.2749, 0.7966, 0.2278], ["O", 0.333, 0.2231, 0.9648], ["O", 0.6597, 0.7531, 0.6054], ["O", 0.6096, 0.3671, 0.601], ["O", 0.5727, 0.5667, 0.0224], ["Nb", 0.0142, 0.0713, 0.9302], ["Ga", 0.2288, 0.5222, 0.1723], ["O", 0.0991, 0.9848, 0.4873], ["O", 0.8057, 0.4572, 0.3595], ["Nb", 0.6292, 0.5803, 0.8794], ["O", 0.4314, 0.7361, 0.9901], ["O", 0.262, 0.5589, 0.7453], ["O", 0.0041, 0.0469, 0.1034], ["O", 0.9206, 0.2918, 0.1628], ["Ga", 0.8854, 0.573, 0.0154], ["Ga", 0.0977, 0.7679, 0.0641], ["O", 0.2184, 0.1972, 0.4797], ["Ga", 0.221, 0.4038, 0.696], ["O", 0.8625, 0.8794, 0.5304], ["O", 0.484, 0.1155, 0.1076], ["Nb", 0.4748, 0.3381, 0.5332], ["O", 0.1983, 0.6661, 0.1337], ["O", 0.2248, 0.0946, 0.1257], ["O", 0.2675, 0.7752, 0.3861], ["O", 0.6101, 0.1753, 0.9232], ["O", 0.7843, 0.0242, 0.2084], ["O", 0.7841, 0.6402, 0.9199], ["O", 0.611, 0.7569, 0.8565], ["O", 0.1764, 0.7874, 0.6287], ["Ga", 0.1242, 0.0169, 0.2145], ["Ga", 0.3433, 0.8628, 0.9737], ["Ga", 0.6597, 0.8507, 0.743], ["Nb", 0.8962, 0.1346, 0.1903], ["O", 0.8136, 0.7759, 0.2633], ["O", 0.4778, 0.9508, 0.9443], ["Ga", 0.977, 0.975, 0.579], ["Nb", 0.3212, 0.0823, 0.4625], ["O", 0.9601, 0.4532, 0.9658], ["Ga", 0.7316, 0.3966, 0.6971], ["O", 0.2489, 0.0138, 0.3269], ["Ga", 0.2983, 0.6279, 0.433], ["O", 0.807, 0.6698, 0.4461], ["O", 0.307, 0.872, 0.8026], ["O", 0.437, 0.1874, 0.549], ["Ga", 0.5745, 0.8352, 0.9922], ["Nb", 0.8126, 0.6924, 0.6188], ["O", 0.9696, 0.9158, 0.9167], ["Ga", 0.5215, 0.7866, 0.543], ["O", 0.7681, 0.5519, 0.6642], ["O", 0.2873, 0.5073, 0.3231], ["O", 0.3327, 0.2583, 0.2139], ["O", 0.3728, 0.4788, 0.1228], ["O", 0.3259, 0.9748, 0.5744], ["O", 0.6885, 0.4388, 0.8422], ["O", 0.6154, 0.6214, 0.2809], ["Nb", 0.143, 0.8539, 0.7871], ["O", 0.9655, 0.6602, 0.6086], ["O", 0.8171, 0.7919, 0.7578], ["O", 0.3611, 0.4208, 0.6076], ["Ga", 0.3974, 0.9623, 0.7171], ["Ga", 0.0143, 0.3483, 0.0558], ["Ga", 0.4669, 0.1185, 0.9477], ["O", 0.3973, 0.1024, 0.7954], ["O", 0.0778, 0.4558, 0.6733], ["O", 0.5195, 0.8895, 0.6711], ["Nb", 0.1078, 0.6133, 0.6545], ["O", 0.4851, 0.3825, 0.3831], ["O", 0.1889, 0.8366, 0.9627], ["O", 0.0356, 0.9348, 0.7127], ["O", 0.1298, 0.8605, 0.1942], ["Nb", 0.7641, 0.6009, 0.2925]]}, "run_times": ["r²SCAN and HSE06 on the channel in our DFT code, 2 runs (3 to 12 atoms): 8 to 30 s each on 16 vCPUs (AMD EPYC, Intel Xeon).", "melt, quench and vibrations of the glass with PET-MAD, 6 runs (112 atoms): 2,828 to 3,188 s each on 4 vCPUs (AMD EPYC).", "r²SCAN relaxation of the glass in our DFT code, 6 runs (112 atoms): 239 to 652 s each on 16 vCPUs (AMD EPYC).", "levels of the glass in our DFT code, once with HSE06 and twice with dielectric-dependent PBE0, 6 runs (112 atoms): 345 to 724 s each on 16 vCPUs (AMD EPYC, Intel Xeon).", "melt and quench of the film with PET-MAD, 16 runs (135 atoms): 1,476 to 3,249 s each on 4 vCPUs (AMD EPYC, Intel Xeon).", "relaxation of the sheet on the film with PET-MAD and D3, 16 runs (171 atoms): 397 to 659 s each on 4 vCPUs (AMD EPYC, Intel Xeon).", "r²SCAN+rVV10 relaxation of the stack in our DFT code, 16 runs (171 atoms): 58 to 159 s each on 16 vCPUs (AMD EPYC, Intel Xeon)."]}